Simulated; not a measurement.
{"formula": "Sc3Au3Sb4", "space_group": "I-43d", "property": "refractive index and optical absorption", "method": {"name": "r²SCAN by independent particles, moved to HSE06's gap, without excitons, local fields, phonons or spin–orbit coupling", "program": "dft", "known_error": "In our tests on 54 crystals with direct gaps over 1.2 eV, it missed the refractive index measured below the gap by 3% on average, while Abbe numbers were about a quarter too high, and absorption near the edge was often only half the measured."}, "notes": ["If p, d or f levels of Au and Sb form a band edge, spin–orbit coupling mixes them, which can brighten a weak or forbidden transition, though not one that parity forbids.", "Coordinates of k are in the reciprocal axes of the conventional cell."], "caution": "Some of these results are doubtful; see the notes after them.", "structure": {"cell": {"a": 9.635}, "sites": [["Sc", "12a", 0.375, 0, 0.25], ["Au", "12b", 0.875, 0, 0.25], ["Sb", "16c", 0.0914, 0.0914, 0.0914]], "relaxed_in": "r²SCAN", "starting_structure": "a calculated one from the Alexandria database"}, "values": {"refractive_index_at_long_wavelengths": 5.05, "electronic_permittivity": 25.5, "refractive_index_at_589_nm": 5.6, "abbe_number": null, "onset_of_direct_absorption_at_1_per_μm_eV": 1.14, "onset_above_band_gap_eV": 0.32, "onset_of_direct_absorption_at_10_per_μm_eV": 1.36, "direct_absorption_at_589_nm_per_μm": 72, "efficiency_of_an_ideal_solar_cell_0.5_μm_thick_by_direct_absorption_percent": 21.0}, "ground_state": {"method": "r²SCAN", "program": "dft", "energy_above_hull_meV_per_atom": 47, "magnetic_order": "none"}, "notes_on_the_results": {"notes": ["Every transition is moved up by 0.23 eV, which makes the least direct gap 1.05 eV, as in HSE06. The band gap in HSE06 is 0.82 eV, and without phonons nothing is absorbed between the two.", "The transition across r²SCAN's least direct gap, at a point near k = (0.1, 0, 0), is weak: its Kane energy 2|p|²/m is 0.04 eV, as a mean over polarisations. That is summed over the 2 transitions within about 0.03 eV of the lowest. The first transition at that point whose mean Kane energy is 1 eV or more lies 0.45 eV higher.", "Up to 8 eV, the mean ε₂, smoothed by 0.1 eV, has a peak of 40 at 2.2 eV.", "Light of 589 nm lies above the direct gap, so the index there is the real part of a complex one, which we haven't tested and which can change fast with the wavelength. The index doesn't rise from 656 nm to 486, where it is 5.60 and 3.86, so it has no Abbe number.", "Sunlight (AM1.5G) offers 53.4 mA/cm² above the band gap of 0.82 eV, of which a film 500 nm thick on a mirror, with no reflection at its front, absorbs 43.1 by direct transitions. With only the radiative loss of a perfect absorber with that gap, a film's efficiency would be 21.0%.", "Spin–orbit coupling, which is left out, narrows the least direct gap by 0.12 eV, and may move the onsets by as much.", "The onsets share the error of HSE06's gap. In our tests on 27 semiconductors to which it gave under 1 eV, HSE06 missed the measured gap by 0.2 eV on average.", "The remaining notes are on the crystal's structure and ground state.", "Without spin–orbit coupling, a narrow gap in r²SCAN of a compound of Sb, Te, Hg or Tl can be too wide as well as too narrow."]}, "run_times": {"this_property": ["HSE06 single point with band energies (20 atoms, 32 k-points, bands at 2 k-points): 78 s on 16 vCPUs (AMD EPYC).", "r²SCAN single point with independent-particle optics (20 atoms, 5×5×5 k-mesh, 264 bands, k·p interpolation between the k-points): 2.0 min on 4 vCPUs (AMD EPYC).", "r²SCAN single point with independent-particle optics (20 atoms, 5×5×5 k-mesh, 1 k-point for the optics, 59 empty bands): 52 s on 4 vCPUs (AMD EPYC).", "Together these used 32 vCPU-minutes."]}}